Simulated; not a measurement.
{"material": "amorphous Zr₀.₈Ti₀.₂O₂ on GaN", "family": "amorphous insulators on GaN and silicon carbide", "design": {"channel": "GaN", "host": "Zr", "guest": "Ti", "share": 0.2, "nitrogen": 0}, "what": "one cell of amorphous Zr₀.₈Ti₀.₂O₂", "formula": "Ti7Zr28O70", "method": "Quenched from the melt with the learned potential PET-MAD, which also gave the vibrations, and relaxed with its cell in r²SCAN (our DFT code). The gap with vibrations is from one snapshot, so its difference from the gap at rest is noisy. A gap is at Γ. It passes over one filled level for every 20 anions, and up to as many empty ones that are spread over fewer than ten atoms. The optical permittivity is from r²SCAN in VASP.", "check_against_measurements": {"summary": "Barriers for holes were compared with 18 photoemission values from three groups, mostly of simple oxides on GaN. A change of insulator within one group's values was 0.63 eV off, against 1.03 eV for predicting no change, but among the metal oxides alone it was hardly better than predicting no change. Barriers for electrons failed the same check (1.6 eV off, no better than no change), and oxynitrides, the interface's own dipole and the other properties are unchecked.", "properties": {"barrier for holes": {"bar": "missed, with an error in a change of 0.63 eV, where 0.5 was allowed and predicting no change gives 1.03", "least_change_taken_as_resolved": "0.65 eV"}}, "failed": {"barrier for electrons": "an error in a change of 1.63 eV, against a bar of 0.50 and 1.60 for predicting no change"}}, "known_limit": "Against 12 measured cases on GaN and SiC, ten of this method's conduction edges were within about 0.8 eV, as often high as low. MgO's was about 3 eV too low, and that of an oxide of Al and Ti 1.5 eV too high. So a change in the barrier for electrons between insulators was no better than predicting none.", "caveats": ["By our own rule, a cell is partly crystallised if its cations' strongest Bragg peak is over half a perfect crystal's. Glassy ones have 0.15 to 0.4 of it, and some lie between.", "The hybrid's gaps of these glasses can miss those of real films by about 2 eV either way. Silica's is 9.9 eV against a measured 8.9 (Afanas'ev and Stesmans, 2000), and MgO's barriers on GaN are 2.3 eV for holes and 0.1 for electrons, against a measured 1.2 and 2.8 (Supardan and colleagues, 2019)."], "quench_ps": 13.8, "partly_crystallised": false, "density_g_cm3": 4.896, "optical_permittivity_zz": 4.672, "gap_ev": {"r2scan": 3.904, "hse06": 5.117, "dielectric_dependent_pbe0": 5.537, "dielectric_dependent_pbe0_with_vibrations": 5.149}, "cations": {"Ti": {"anions_around": 5.286, "median_bond_angstrom": 1.942}, "Zr": {"anions_around": 6.357, "median_bond_angstrom": 2.121}}, "largest_force_left_ev_angstrom": 0.032, "structure_from_learned_potential": {"lattice_angstrom": [[11.072, 0.0, 0.0], [0.0, 11.072, 0.0], [0.0, 0.0, 11.072]], "sites_fractional": [["Ti", 0.4866, 0.7572, 0.9364], ["O", 0.354, 0.2486, 0.2327], ["O", 0.7002, 0.1177, 0.9544], ["Zr", 0.0865, 0.4424, 0.4808], ["O", 0.7269, 0.9666, 0.2981], ["O", 0.2825, 0.4409, 0.0592], ["O", 0.1507, 0.8426, 0.4792], ["O", 0.9889, 0.0908, 0.0105], ["O", 0.2168, 0.5682, 0.5321], ["O", 0.862, 0.9151, 0.0776], ["O", 0.6376, 0.5526, 0.7361], ["O", 0.9566, 0.8187, 0.5968], ["O", 0.2072, 0.989, 0.0123], ["O", 0.0407, 0.0896, 0.228], ["Zr", 0.346, 0.2375, 0.4398], ["Ti", 0.0275, 0.6559, 0.8971], ["Zr", 0.7587, 0.2929, 0.889], ["O", 0.1652, 0.3029, 0.3583], ["Ti", 0.7661, 0.3241, 0.3575], ["Zr", 0.3303, 0.6101, 0.1392], ["O", 0.7951, 0.4631, 0.4666], ["Zr", 0.5583, 0.0546, 0.583], ["Zr", 0.0127, 0.7268, 0.4355], ["O", 0.3767, 0.7324, 0.5353], ["O", 0.4163, 0.2038, 0.6169], ["O", 0.1447, 0.2559, 0.041], ["O", 0.4213, 0.5514, 0.6796], ["Zr", 0.8098, 0.8246, 0.2254], ["O", 0.167, 0.586, 0.8166], ["O", 0.277, 0.4851, 0.2758], ["O", 0.3352, 0.1374, 0.8667], ["O", 0.7298, 0.2396, 0.4923], ["Zr", 0.8446, 0.0035, 0.9108], ["Zr", 0.8583, 0.2009, 0.6183], ["O", 0.6801, 0.4612, 0.9556], ["Zr", 0.279, 0.6625, 0.6858], ["O", 0.0496, 0.3926, 0.1806], ["O", 0.5497, 0.6047, 0.4608], ["O", 0.5028, 0.1258, 0.4192], ["Zr", 0.5839, 0.0625, 0.2688], ["Ti", 0.0185, 0.5579, 0.1631], ["O", 0.587, 0.2866, 0.8162], ["Ti", 0.2231, 0.3451, 0.1902], ["Zr", 0.7827, 0.8676, 0.6299], ["Zr", 0.0628, 0.1514, 0.3973], ["Zr", 0.514, 0.1459, 0.9323], ["O", 0.5303, 0.0477, 0.7591], ["Zr", 0.0628, 0.9259, 0.1219], ["O", 0.4455, 0.773, 0.7649], ["O", 0.3368, 0.3782, 0.8139], ["Zr", 0.1327, 0.1117, 0.893], ["Zr", 0.514, 0.4601, 0.8374], ["Zr", 0.5123, 0.357, 0.203], ["Zr", 0.3715, 0.5636, 0.4253], ["O", 0.9845, 0.0679, 0.5435], ["O", 0.8219, 0.366, 0.7223], ["O", 0.5024, 0.3043, 0.031], ["O", 0.4974, 0.0732, 0.107], ["O", 0.2296, 0.0823, 0.426], ["O", 0.3417, 0.7011, 0.3112], ["O", 0.3985, 0.7717, 0.0846], ["O", 0.1269, 0.2779, 0.8029], ["O", 0.866, 0.6268, 0.1357], ["O", 0.0245, 0.5099, 0.9813], ["O", 0.7476, 0.0453, 0.6052], ["O", 0.6973, 0.4609, 0.2566], ["O", 0.9025, 0.255, 0.2955], ["O", 0.5046, 0.5344, 0.1593], ["Zr", 0.1752, 0.4139, 0.9139], ["O", 0.232, 0.3295, 0.5729], ["O", 0.9884, 0.2964, 0.5236], ["O", 0.3917, 0.9608, 0.5744], ["O", 0.8358, 0.7408, 0.3962], ["O", 0.9848, 0.5694, 0.5688], ["O", 0.7368, 0.6816, 0.5852], ["O", 0.4476, 0.3885, 0.3973], ["O", 0.0358, 0.5657, 0.3404], ["O", 0.645, 0.2396, 0.256], ["O", 0.2209, 0.9063, 0.2307], ["O", 0.7728, 0.8789, 0.8031], ["O", 0.0134, 0.9868, 0.8026], ["O", 0.149, 0.6452, 0.1281], ["O", 0.8996, 0.637, 0.7997], ["Zr", 0.5514, 0.6879, 0.6284], ["Zr", 0.3597, 0.9452, 0.1156], ["O", 0.4275, 0.5973, 0.936], ["O", 0.6041, 0.8665, 0.5769], ["O", 0.4479, 0.9341, 0.2878], ["O", 0.0405, 0.7951, 0.9752], ["Zr", 0.3619, 0.9627, 0.7593], ["O", 0.2085, 0.0765, 0.7058], ["Zr", 0.7117, 0.6035, 0.3881], ["Zr", 0.0898, 0.9436, 0.6407], ["Zr", 0.3198, 0.8751, 0.4082], ["Ti", 0.2887, 0.2525, 0.7107], ["O", 0.4374, 0.929, 0.9343], ["O", 0.668, 0.7075, 0.2362], ["O", 0.8622, 0.2948, 0.0431], ["O", 0.6356, 0.7266, 0.9867], ["Ti", 0.9799, 0.2348, 0.1296], ["O", 0.2178, 0.834, 0.7286], ["O", 0.8609, 0.1613, 0.7993], ["Zr", 0.6855, 0.5825, 0.0927], ["Zr", 0.8259, 0.5394, 0.6669], ["O", 0.9948, 0.8237, 0.2658]]}, "structure_after_r2scan": {"lattice_angstrom": [[11.273, 0.229, -0.214], [0.229, 10.993, -0.204], [-0.214, -0.204, 10.986]], "sites_fractional": [["Ti", 0.4758, 0.7516, 0.9345], ["O", 0.3558, 0.2463, 0.2359], ["O", 0.7053, 0.1177, 0.9534], ["Zr", 0.0885, 0.444, 0.4881], ["O", 0.7249, 0.9665, 0.2962], ["O", 0.2807, 0.443, 0.0673], ["O", 0.1513, 0.8471, 0.4778], ["O", 0.9904, 0.0958, 0.0105], ["O", 0.2147, 0.5713, 0.5454], ["O", 0.8618, 0.9207, 0.0789], ["O", 0.6403, 0.552, 0.7241], ["O", 0.9658, 0.8161, 0.6022], ["O", 0.2056, 0.9891, 0.0185], ["O", 0.043, 0.0901, 0.2293], ["Zr", 0.3481, 0.2366, 0.4444], ["Ti", 0.0239, 0.6584, 0.891], ["Zr", 0.7548, 0.2889, 0.8845], ["O", 0.1647, 0.3032, 0.3554], ["Ti", 0.7655, 0.3254, 0.3512], ["Zr", 0.3177, 0.6167, 0.1582], ["O", 0.7917, 0.467, 0.4608], ["Zr", 0.5569, 0.0508, 0.5931], ["Zr", 0.0156, 0.7319, 0.4356], ["O", 0.3747, 0.7314, 0.5466], ["O", 0.4132, 0.1982, 0.6261], ["O", 0.1484, 0.2547, 0.0474], ["O", 0.4323, 0.5386, 0.6484], ["Zr", 0.8128, 0.8252, 0.2195], ["O", 0.162, 0.5874, 0.8144], ["O", 0.2814, 0.484, 0.2858], ["O", 0.3388, 0.1371, 0.8719], ["O", 0.7445, 0.2424, 0.4845], ["Zr", 0.853, 0.0007, 0.9082], ["Zr", 0.8644, 0.1971, 0.6141], ["O", 0.667, 0.4608, 0.9445], ["Zr", 0.2956, 0.6551, 0.7082], ["O", 0.048, 0.3974, 0.179], ["O", 0.5501, 0.6118, 0.4482], ["O", 0.5074, 0.1294, 0.4309], ["Zr", 0.5799, 0.0635, 0.2761], ["Ti", 0.0157, 0.5618, 0.1639], ["O", 0.5822, 0.2808, 0.8119], ["Ti", 0.2227, 0.3427, 0.1938], ["Zr", 0.7884, 0.8665, 0.6115], ["Zr", 0.0686, 0.1523, 0.4008], ["Zr", 0.5195, 0.1402, 0.9398], ["O", 0.5321, 0.0366, 0.7697], ["Zr", 0.065, 0.9243, 0.126], ["O", 0.457, 0.7767, 0.7607], ["O", 0.3358, 0.3819, 0.8099], ["Zr", 0.1359, 0.1138, 0.9001], ["Zr", 0.5174, 0.4579, 0.812], ["Zr", 0.5045, 0.3644, 0.2079], ["Zr", 0.3715, 0.5595, 0.4452], ["O", 0.99, 0.0643, 0.5397], ["O", 0.8187, 0.3616, 0.7212], ["O", 0.5067, 0.297, 0.0405], ["O", 0.5004, 0.062, 0.1086], ["O", 0.2358, 0.0838, 0.4261], ["O", 0.3414, 0.7008, 0.3239], ["O", 0.3851, 0.7632, 0.0795], ["O", 0.1302, 0.2799, 0.8079], ["O", 0.8609, 0.6244, 0.1369], ["O", 0.0307, 0.5174, 0.98], ["O", 0.7447, 0.047, 0.5965], ["O", 0.6879, 0.4629, 0.2513], ["O", 0.9024, 0.2613, 0.2878], ["O", 0.4962, 0.539, 0.1454], ["Zr", 0.1813, 0.4218, 0.9134], ["O", 0.2302, 0.3254, 0.5747], ["O", 0.9927, 0.2963, 0.5248], ["O", 0.3939, 0.9614, 0.5755], ["O", 0.8359, 0.7548, 0.4014], ["O", 0.9797, 0.5644, 0.5709], ["O", 0.7377, 0.6807, 0.5796], ["O", 0.4473, 0.3852, 0.4113], ["O", 0.0383, 0.5678, 0.344], ["O", 0.6361, 0.2413, 0.2613], ["O", 0.2218, 0.9007, 0.2315], ["O", 0.7871, 0.8812, 0.7871], ["O", 0.0214, 0.9906, 0.8048], ["O", 0.1414, 0.6542, 0.1385], ["O", 0.8938, 0.6319, 0.7988], ["Zr", 0.5552, 0.6921, 0.622], ["Zr", 0.358, 0.9426, 0.1196], ["O", 0.4055, 0.6017, 0.8852], ["O", 0.6066, 0.8665, 0.5701], ["O", 0.4431, 0.9386, 0.2943], ["O", 0.034, 0.8027, 0.9699], ["Zr", 0.3642, 0.9625, 0.7601], ["O", 0.2091, 0.0746, 0.7076], ["Zr", 0.7114, 0.6155, 0.3868], ["Zr", 0.0941, 0.9399, 0.6455], ["Zr", 0.3184, 0.8761, 0.4133], ["Ti", 0.2854, 0.248, 0.715], ["O", 0.4303, 0.9215, 0.9387], ["O", 0.6704, 0.7126, 0.2322], ["O", 0.8627, 0.305, 0.0379], ["O", 0.622, 0.7168, 0.9856], ["Ti", 0.9794, 0.2403, 0.1287], ["O", 0.2276, 0.8311, 0.7333], ["O", 0.8569, 0.1553, 0.7953], ["Zr", 0.676, 0.5745, 0.0941], ["Zr", 0.8248, 0.5323, 0.6601], ["O", 0.9936, 0.8241, 0.2671]]}, "run_times": ["r²SCAN and HSE06 on the channel's crystal in our DFT code (4 atoms): 11 s on 16 vCPUs (Intel Xeon).", "melt, quench and vibrations of the glass with PET-MAD, 6 runs (105 atoms): 2,358 to 2,592 s each on 4 vCPUs (AMD EPYC).", "r²SCAN relaxation of the glass in our DFT code, 6 runs (105 atoms): 241 to 847 s each on 16 vCPUs (AMD EPYC, Intel Xeon).", "levels of the glass in our DFT code, once with HSE06 and twice with dielectric-dependent PBE0, 6 runs (105 atoms): 270 to 961 s each on 16 vCPUs (AMD EPYC, Intel Xeon).", "melt and quench of the insulator on the channel with PET-MAD, 10 runs (282 atoms): 714 to 2,606 s each on 16 vCPUs (AMD EPYC, Intel Xeon).", "r²SCAN relaxation of the stack in our DFT code, 10 runs (372 atoms): 401 to 894 s each on 16 vCPUs (AMD EPYC, Intel Xeon)."]}